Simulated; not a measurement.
{"property": "energy of a planar fault in a random alloy", "host": "Ru", "host_structure": "hcp", "alloy": "Ru(1−x)W(x) at x = 0.333", "fault": "I2 stacking fault on (0 0 0 1)", "series": ["The I2 stacking fault on (0 0 0 1) in hcp Ru(1−x)W(x)"], "definition": "The energy is the excess over the same cell before it slips, for each unit of area. It's the mean over six planes, each slipped in turn, with no atoms changing places, and so with no segregation. The alloy is taken as random, in the host's structure, and needn't be stable so.", "method": "r²SCAN, with plane waves and PAW, in a leaning periodic cell of 72 atoms with no vacuum, and one fault in its 13 Å. The cell is a special quasirandom one of our own making, with as many guests in each plane, annealed so that their pairs, and the changes in those on slipping, are near a random alloy's. Its volume and c/a and atoms were relaxed. After each slip the atoms and the cell's height relaxed again. The plane waves faded out smoothly about a cutoff of 450 eV, with Gaussian smearing of 0.2 eV, and energies are taken to zero width. It was relaxed on 3×3×2 k-points, and its energy is on 6×6×4. The DFT code's search for lower electronic states ran on each final structure, on the coarser mesh, and included magnetic ones. PBEsol and RPBE repeated every slip as single points on r²SCAN's structures, at 360 and 360 eV. The structures were scaled by 0.996 for PBEsol and 1.011 for RPBE, which brings the pure host to that functional's own volume. There is no spin–orbit coupling, and no vibration or temperature. r²SCAN took 3 such cells, from different seeds, and the energy is their mean. The other methods took the first alone, and add r²SCAN's change from that to the mean. The details below are the first's.", "known_errors": "The changes from the pure host missed their check against six measured alloys, of Cu, Ag, Ni and Ge. All fell, as measured, but five fell too far, and the median error was 91% (19 mJ/m²). In Cu that can take the energy below zero, where the measured ones stay positive. The one semiconductor was GeSi, whose measured change is within its own error. Real alloys needn't be random. Denser k-meshes moved three metallic alloys' energies by about 2 mJ/m² or less, which is up to a third of a small one. Six pure metals in this short cell were within 3 mJ/m² of their own records, which is 16% for Ag. Dilute cells from different seeds can be alike, and then understate the error. ", "fault_energy_mJ_per_m2": {"r2SCAN": 287, "PBEsol": 302, "RPBE": 265}, "agreement": "The methods agree on the sign. They span 37, or 13% of their mean size.", "by_cell_r2SCAN_mJ_per_m2": [294, 281, 285], "by_slip_mJ_per_m2": {"r2SCAN": [291, 338, 371, 286, 260, 222], "PBEsol": [301, 346, 377, 303, 285, 242], "RPBE": [268, 308, 337, 267, 245, 210]}, "standard_deviation_of_single_slips_r2SCAN_mJ_per_m2": 53.3, "at_the_fault_r2SCAN": {"on_the_coarser_mesh_mJ_per_m2": 283, "expansion_along_the_normal_ang": 0.04, "bonds_across_a_plane": {"Ru–Ru": {"count": 16.0, "mean_ang": 2.755}, "Ru–W": {"count": 16.0, "mean_ang": 2.721}, "W–W": {"count": 4.0, "mean_ang": 2.794}}}, "before_the_slip_r2SCAN": {"a_ang": 2.744, "c_ang": 4.394, "a_over_the_host's": 1.0148, "bonds_in_the_cell": {"Ru–Ru": {"count": 191.0, "mean_ang": 2.718}, "Ru–W": {"count": 194.0, "mean_ang": 2.721}, "W–W": {"count": 47.0, "mean_ang": 2.792}}, "mean_bader_charges_e": {"Ru": -0.3, "W": 0.6}, "cell_ang": [[8.233, -4.753, 0.0], [0.0, 9.507, 0.0], [0.0, 0.0, 13.183]], "atoms_ang": ["Ru 1.365 0.803 1.101", "Ru 2.773 3.171 1.092", "W 4.089 0.801 1.066", "Ru 5.487 3.184 1.096", "W 6.862 0.826 1.131", "Ru -0.001 7.954 1.073", "W 1.333 5.419 1.130", "W 2.696 -1.600 1.177", "Ru 4.067 5.537 1.090", "Ru 5.488 -1.604 1.085", "Ru 6.875 -3.965 1.090", "Ru 0.014 3.133 1.114", "Ru 2.733 1.587 3.280", "Ru 4.105 3.950 3.266", "Ru 5.476 1.586 3.350", "W 6.807 3.942 3.208", "W 0.054 6.375 3.370", "Ru 1.367 -0.759 3.287", "Ru 2.765 6.334 3.295", "Ru 4.134 -0.760 3.315", "W 5.426 -3.177 3.187", "W 6.892 -0.829 3.303", "Ru 0.021 1.557 3.308", "Ru 1.389 3.955 3.336", "Ru 1.396 0.798 5.487", "Ru 2.757 3.156 5.484", "Ru 4.096 0.813 5.449", "Ru 5.510 3.181 5.496", "Ru 6.831 0.781 5.494", "W -0.027 7.945 5.528", "Ru 1.390 5.523 5.472", "W 2.782 -1.604 5.393", "W 4.120 5.458 5.581", "Ru 5.488 -1.613 5.551", "W 6.918 -3.873 5.541", "Ru 0.018 3.198 5.476", "Ru 2.748 1.586 7.652", "Ru 4.086 3.958 7.698", "W 5.449 1.604 7.594", "Ru 6.851 3.952 7.724", "W 0.041 6.354 7.691", "W 1.422 -0.699 7.794", "Ru 2.746 6.338 7.739", "Ru 4.125 -0.813 7.645", "Ru 5.484 -3.171 7.711", "Ru 6.859 -0.782 7.649", "Ru -0.016 1.565 7.708", "W 1.375 3.892 7.619", "Ru 1.360 0.829 9.922", "W 2.746 3.197 9.959", "W 4.092 0.782 9.950", "Ru 5.493 3.180 9.918", "W 6.877 0.807 9.887", "Ru -0.020 7.955 9.895", "Ru 1.390 5.491 9.859", "Ru 2.717 -1.598 9.882", "Ru 4.115 5.545 9.850", "W 5.473 -1.605 9.806", "Ru 6.865 -3.955 9.872", "Ru -0.012 3.149 9.885", "Ru 2.724 1.591 12.124", "Ru 4.113 3.942 12.074", "Ru 5.506 1.592 12.052", "Ru 6.817 3.957 12.103", "W 0.048 6.442 12.054", "Ru 1.384 -0.750 12.044", "W 2.760 6.344 11.977", "Ru 4.100 -0.786 12.081", "W 5.499 -3.208 12.147", "W 6.888 -0.799 12.163", "Ru 0.006 1.573 12.062", "Ru 1.384 3.961 12.104"]}, "run_times": ["r²SCAN relaxation of the perfect crystal, in the DFT code (2 atoms): 19 s on 8 vCPUs (AMD EPYC).", "r²SCAN relaxation and single point of the perfect alloy, in the DFT code, 3 runs (72 atoms): 865 to 907 s each on 16 vCPUs (AMD EPYC).", "r²SCAN relaxation and single point of the alloy, slipped on one plane, in the DFT code, 18 runs (72 atoms): 602 to 842 s each on 16 vCPUs (AMD EPYC).", "PBEsol search for the perfect crystal's volume, in the DFT code (2 atoms): 7 s on 8 vCPUs (AMD EPYC).", "PBEsol single points on r²SCAN's structures, in the DFT code, 7 runs (72 atoms): 200 to 304 s each on 16 vCPUs (AMD EPYC).", "RPBE search for the perfect crystal's volume, in the DFT code (2 atoms): 9 s on 8 vCPUs (AMD EPYC).", "RPBE single points on r²SCAN's structures, in the DFT code, 7 runs (72 atoms): 214 to 237 s each on 16 vCPUs (AMD EPYC)."]}